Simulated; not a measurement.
{"material": "amorphous Er₁O₀.₉₁N₀.₃₉ on monolayer MoSe₂", "family": "amorphous insulators on monolayer channels", "design": {"channel": "MoSe2", "host": "Er", "guest": null, "share": 0.3, "nitrogen": 0.3}, "what": "one periodic stack of amorphous Er₁O₀.₉₁N₀.₃₉ and monolayer MoSe₂, with two interfaces", "formula": "Er51Mo12H8N21O49Se24", "method": "A stack is periodic, with one perfect trigonal prismatic sheet of 12 formula units between the two faces of a film of the insulator. The film was melted and quenched alone by the learned potential PET-MAD, with every mass set to 25 u, and four hydrogens on each face, which extra anions balance (two H₂O in an oxide). Restraints kept it within 21 Å, the anions apart, and each hydrogen on an anion near its face. That potential, with D3's dispersion, laid the sheet on the film and set the stack's height. Then r²SCAN+rVV10 relaxed its atoms for up to about eight steps at Γ, and r²SCAN at one other k-point lined up the sheet and the film's middle by the potentials at their atoms. The insulator's edges are medians over 6 cells of the glass alone, which PET-MAD quenched and r²SCAN relaxed. They are from PBE0 with 1/ε∞ of exact exchange, in one snapshot of PET-MAD's zero-point and 300 K vibrations. The sheet is cut from the 2H crystal, as r²SCAN+rVV10 relaxes that. Its edges are the free sheet's in HSE06, each moved as spin–orbit coupling moves r²SCAN's. The code is our DFT code, but for the crystal, the spin–orbit shifts and the glass's ε∞, which are VASP's.", "check_against_measurements": {"summary": "This method failed its check, against 20 barriers for holes by photoemission on MoS₂ and WS₂ of one or more layers. A change of insulator was 1.31 eV off (root mean square), where 0.5 was allowed and predicting no change gives 1.28. The values were 1.0 eV off, and the worst, one each of TiO₂ and ZnO, 2.5 eV. Three changes of channel on silica were 0.95 eV off, against 0.57. Six conduction edges by internal photoemission were from 0.4 eV too low to 1.4 eV too high. These figures are from before hydrogen was tethered to the anions in the melt. The channel's gap, which the barrier for electrons subtracts, is unchecked, as are the density, the permittivity and the bonds.", "properties": {}}, "known_limit": "Where our DFT code holds a lanthanide's 4f shell in the core, it uses pslibrary's PAW files with an added f projector. That projector was set by agreement with VASP, so a repeat in VASP isn't wholly independent.", "caveats": ["The barriers rest on the dipoles of the film's faces, which the potential and the assumed amount of hydrogen set, and the standard errors leave that out. The potential feels no long-range field, and nothing keeps a film unpolarised. So a stack's barriers are for the film's middle, between faces whose own can differ by 2 eV. An insulator that is grown on a sheet may meet it quite differently, and its screening of the sheet's gap isn't included.", "A stack has a gap if r²SCAN gives it over 0.3 eV at its one k-point. The others are averaged in, and the mean is unsound if they are the majority.", "The learned potential treated Er as Y. DFT has Er with its 4f shell in the core, so the edges leave out any 4f levels.", "By our own rule, a cell is partly crystallised if its cations' strongest Bragg peak is over half a perfect crystal's. Glassy ones have 0.15 to 0.4 of it, and some lie between.", "The hybrid's gaps of these glasses can miss those of real films by about 2 eV either way. Silica's is 9.9 eV against a measured 8.9 (Afanas'ev and Stesmans, 2000).", "The quick quench leaves defects in some films, such as molecules of water, or silicon with under four anions."], "this_stack": {"electron_barrier_ev": null, "hole_barrier_ev": null, "r2scan_gap_at_one_k_point_ev": 0.048}, "mean_of_all_stacks": {"electron_barrier_ev": null, "hole_barrier_ev": null, "percent_with_a_gap": 25.0}, "partly_crystallised": false, "strongest_bragg_peak_of_the_cations": 0.415, "closest_pair_across_without_hydrogen": {"atoms": "Se–O", "angstrom": 3.14}, "hydrogens_on_no_anion": 0, "oxygens_with_two_or_more_hydrogens": 0, "quench_ps": 14.7, "structure_from_learned_potential": {"lattice_angstrom": [[11.46, 0.0, 0.0], [-5.73, 9.924, 0.0], [0.0, 0.0, 25.781]], "sites_fractional": [["Mo", 0.175, 0.6672, 0.0567], ["Se", 0.8413, 0.3371, 0.9917], ["Se", 0.8406, 0.3339, 0.1208], ["Mo", 0.3426, 0.0035, 0.0555], ["Se", 0.0076, 0.666, 0.9938], ["Se", 0.0091, 0.6705, 0.1205], ["Mo", 0.1761, 0.1696, 0.056], ["Se", 0.8398, 0.833, 0.9927], ["Se", 0.8446, 0.8383, 0.1219], ["Mo", 0.3394, 0.5007, 0.0579], ["Se", 0.0081, 0.1691, 0.9924], ["Se", 0.0081, 0.168, 0.1187], ["Mo", 0.509, 0.8373, 0.0563], ["Se", 0.1762, 0.5023, 0.9922], ["Se", 0.1721, 0.5013, 0.1215], ["Mo", 0.5071, 0.3361, 0.0576], ["Se", 0.1743, 0.001, 0.9914], ["Se", 0.1766, 0.0029, 0.12], ["Mo", 0.6772, 0.6693, 0.059], ["Se", 0.3423, 0.3375, 0.9924], ["Se", 0.3392, 0.3339, 0.1218], ["Mo", 0.8403, 0.0008, 0.0563], ["Se", 0.5105, 0.6682, 0.9962], ["Se", 0.508, 0.6711, 0.1213], ["Mo", 0.6747, 0.17, 0.0557], ["Se", 0.34, 0.8339, 0.9918], ["Se", 0.3422, 0.837, 0.1192], ["Mo", 0.84, 0.5009, 0.0576], ["Se", 0.5086, 0.1724, 0.9916], ["Se", 0.5079, 0.1678, 0.1207], ["Mo", 0.0083, 0.836, 0.0565], ["Se", 0.6737, 0.5035, 0.9946], ["Se", 0.6745, 0.5008, 0.1227], ["Mo", 0.0077, 0.3365, 0.0561], ["Se", 0.6741, 0.0024, 0.9918], ["Se", 0.6749, 0.0045, 0.1203], ["O", 0.3429, 0.0526, 0.3713], ["Er", 0.8474, 0.3427, 0.5033], ["O", 0.688, 0.4459, 0.6934], ["N", 0.1738, 0.1691, 0.5435], ["Er", 0.562, 0.6169, 0.4991], ["Er", 0.6617, 0.4545, 0.6077], ["Er", 0.9006, 0.6612, 0.4911], ["O", 0.2842, 0.879, 0.7278], ["Er", 0.4755, 0.3384, 0.7391], ["O", 0.2536, 0.2066, 0.7434], ["Er", 0.2998, 0.8059, 0.6458], ["N", 0.8834, 0.9924, 0.4515], ["Er", 0.915, 0.0012, 0.2638], ["N", 0.0203, 0.2281, 0.2494], ["O", 0.6871, 0.7977, 0.7068], ["N", 0.877, 0.5173, 0.5637], ["Er", 0.6566, 0.7894, 0.6182], ["O", 0.4475, 0.6303, 0.8805], ["O", 0.9921, 0.0772, 0.785], ["Er", 0.4717, 0.652, 0.7293], ["O", 0.7969, 0.7031, 0.6408], ["Er", 0.9884, 0.7565, 0.6122], ["N", 0.1391, 0.4565, 0.3322], ["Er", 0.926, 0.3436, 0.2924], ["Er", 0.1988, 0.3363, 0.4878], ["Er", 0.3597, 0.8031, 0.5115], ["O", 0.5433, 0.3042, 0.4119], ["N", 0.449, 0.9935, 0.8552], ["Er", 0.3031, 0.0007, 0.2876], ["O", 0.1595, 0.0047, 0.8502], ["Er", 0.3454, 0.5143, 0.6131], ["O", 0.2469, 0.6427, 0.5724], ["O", 0.5637, 0.8012, 0.5294], ["Er", 0.6895, 0.9712, 0.4797], ["Er", 0.5774, 0.6745, 0.2982], ["O", 0.7213, 0.7611, 0.8344], ["N", 0.1119, 0.3537, 0.6249], ["Er", 0.9024, 0.1922, 0.8206], ["O", 0.1541, 0.7804, 0.3245], ["O", 0.0179, 0.8134, 0.4277], ["O", 0.7038, 0.4624, 0.8784], ["O", 0.2038, 0.5355, 0.7507], ["O", 0.4433, 0.7201, 0.6525], ["Er", 0.2408, 0.3615, 0.2818], ["Er", 0.2561, 0.5723, 0.8314], ["Er", 0.0845, 0.0021, 0.4823], ["O", 0.0296, 0.0862, 0.6764], ["Er", 0.3569, 0.2562, 0.3733], ["N", 0.7252, 0.6313, 0.4494], ["N", 0.4383, 0.3249, 0.8308], ["Er", 0.5088, 0.9011, 0.2346], ["O", 0.9653, 0.7452, 0.8829], ["O", 0.914, 0.2522, 0.734], ["N", 0.2907, 0.9749, 0.4891], ["Er", 0.2204, 0.8565, 0.4069], ["N", 0.7675, 0.0241, 0.624], ["Er", 0.1032, 0.676, 0.747], ["O", 0.9749, 0.8414, 0.5403], ["O", 0.9884, 0.8222, 0.752], ["O", 0.1837, 0.2035, 0.424], ["Er", 0.3846, 0.6408, 0.3881], ["O", 0.6932, 0.8806, 0.259], ["Er", 0.9034, 0.5265, 0.8562], ["Er", 0.823, 0.0229, 0.7116], ["Er", 0.1388, 0.3216, 0.7094], ["O", 0.4127, 0.9362, 0.582], ["O", 0.0237, 0.8806, 0.2466], ["O", 0.1857, 0.9442, 0.6349], ["Er", 0.2368, 0.8828, 0.8777], ["Er", 0.0444, 0.4985, 0.4035], ["N", 0.5046, 0.9259, 0.4292], ["Er", 0.9482, 0.6709, 0.2919], ["Er", 0.7754, 0.3396, 0.7418], ["O", 0.301, 0.8486, 0.2314], ["N", 0.5437, 0.5566, 0.5807], ["N", 0.6689, 0.1433, 0.5084], ["N", 0.4334, 0.762, 0.3091], ["O", 0.8876, 0.5514, 0.7734], ["N", 0.9951, 0.5372, 0.2426], ["O", 0.6196, 0.7763, 0.3761], ["Er", 0.7775, 0.657, 0.7249], ["N", 0.0141, 0.3339, 0.4605], ["N", 0.5648, 0.205, 0.7632], ["O", 0.5221, 0.048, 0.2856], ["O", 0.3646, 0.5526, 0.2358], ["O", 0.2895, 0.1971, 0.2932], ["Er", 0.9387, 0.8932, 0.8286], ["Er", 0.319, 0.087, 0.5727], ["O", 0.6958, 0.0114, 0.7852], ["Er", 0.2189, 0.2083, 0.8278], ["Er", 0.4816, 0.9819, 0.7716], ["O", 0.4452, 0.757, 0.794], ["O", 0.4197, 0.4779, 0.3408], ["O", 0.8044, 0.3135, 0.831], ["Er", 0.0037, 0.1387, 0.5988], ["O", 0.5787, 0.5527, 0.7647], ["O", 0.8105, 0.1605, 0.3478], ["O", 0.3647, 0.4491, 0.6904], ["Er", 0.1473, 0.0022, 0.7127], ["Er", 0.6024, 0.9662, 0.3499], ["O", 0.8368, 0.0186, 0.8795], ["N", 0.1233, 0.3446, 0.8515], ["O", 0.89, 0.4904, 0.3429], ["Er", 0.828, 0.8189, 0.395], ["Er", 0.6179, 0.1012, 0.5921], ["O", 0.371, 0.5249, 0.4606], ["Er", 0.6119, 0.8663, 0.8503], ["Er", 0.9727, 0.1592, 0.3954], ["Er", 0.0482, 0.5048, 0.6047], ["N", 0.0813, 0.6544, 0.6618], ["Er", 0.2231, 0.657, 0.2748], ["Er", 0.5707, 0.2366, 0.8503], ["O", 0.1433, 0.6762, 0.8397], ["O", 0.8652, 0.4813, 0.4456], ["O", 0.2273, 0.6763, 0.4348], ["Er", 0.5806, 0.5394, 0.8503], ["Er", 0.7198, 0.4866, 0.3895], ["O", 0.9503, 0.993, 0.3416], ["O", 0.7608, 0.6543, 0.3257], ["N", 0.5275, 0.2321, 0.6001], ["Er", 0.494, 0.111, 0.4518], ["H", 0.9894, 0.5346, 0.2032], ["H", 0.0469, 0.8733, 0.2113], ["H", 0.0262, 0.2484, 0.2104], ["H", 0.3726, 0.5471, 0.1988], ["H", 0.9138, 0.7402, 0.9133], ["H", 0.8565, 0.0385, 0.9159], ["H", 0.4315, 0.6121, 0.9173], ["H", 0.1211, 0.3377, 0.8914]]}, "structure_after_r2scan": {"lattice_angstrom": [[11.46, 0.0, 0.0], [-5.73, 9.924, 0.0], [0.0, 0.0, 25.781]], "sites_fractional": [["Mo", 0.1505, 0.5949, 0.053], ["Se", 0.8163, 0.2605, 0.9894], ["Se", 0.8162, 0.2612, 0.1186], ["Mo", 0.3194, 0.9275, 0.0541], ["Se", 0.9818, 0.5924, 0.9884], ["Se", 0.9834, 0.5952, 0.1167], ["Mo", 0.1511, 0.0952, 0.0544], ["Se", 0.8147, 0.7605, 0.9898], ["Se", 0.8192, 0.7616, 0.1187], ["Mo", 0.3144, 0.425, 0.0552], ["Se", 0.9841, 0.094, 0.9907], ["Se", 0.9832, 0.0934, 0.1189], ["Mo", 0.4819, 0.7617, 0.054], ["Se", 0.1501, 0.4264, 0.9898], ["Se", 0.1474, 0.4279, 0.1182], ["Mo", 0.4832, 0.2613, 0.0555], ["Se", 0.1536, 0.9293, 0.9893], ["Se", 0.1509, 0.9265, 0.1178], ["Mo", 0.6528, 0.5931, 0.055], ["Se", 0.3175, 0.2616, 0.9902], ["Se", 0.3154, 0.26, 0.1199], ["Mo", 0.8162, 0.927, 0.0544], ["Se", 0.4836, 0.5913, 0.9925], ["Se", 0.4846, 0.595, 0.1186], ["Mo", 0.6491, 0.0943, 0.0541], ["Se", 0.3171, 0.7614, 0.9883], ["Se", 0.3153, 0.7596, 0.1184], ["Mo", 0.8151, 0.4269, 0.0537], ["Se", 0.4844, 0.0969, 0.9899], ["Se", 0.4834, 0.0932, 0.1194], ["Mo", 0.9832, 0.7608, 0.0528], ["Se", 0.6477, 0.4255, 0.9903], ["Se", 0.6514, 0.4273, 0.1198], ["Mo", 0.9827, 0.2601, 0.0543], ["Se", 0.6491, 0.9272, 0.9896], ["Se", 0.6484, 0.9274, 0.1187], ["O", 0.3471, 0.07, 0.3774], ["Er", 0.8545, 0.3641, 0.5096], ["O", 0.6937, 0.4702, 0.6909], ["N", 0.1792, 0.1831, 0.5449], ["Er", 0.5665, 0.6432, 0.4994], ["Er", 0.6738, 0.4856, 0.6067], ["Er", 0.9075, 0.6786, 0.4947], ["O", 0.2979, 0.8988, 0.7261], ["Er", 0.4838, 0.3653, 0.7356], ["O", 0.2621, 0.233, 0.739], ["Er", 0.311, 0.8287, 0.6447], ["N", 0.8844, 0.0073, 0.4577], ["Er", 0.9198, 0.0169, 0.2736], ["N", 0.021, 0.2424, 0.2588], ["O", 0.7002, 0.8236, 0.7039], ["N", 0.8857, 0.5402, 0.5663], ["Er", 0.6673, 0.8115, 0.6165], ["O", 0.4641, 0.6624, 0.8752], ["O", 0.9982, 0.0994, 0.7797], ["Er", 0.488, 0.6809, 0.7256], ["O", 0.8053, 0.7231, 0.6393], ["Er", 0.9988, 0.7799, 0.6134], ["N", 0.151, 0.4753, 0.3426], ["Er", 0.9389, 0.365, 0.3035], ["Er", 0.2068, 0.3505, 0.4902], ["Er", 0.3732, 0.8309, 0.5122], ["O", 0.5483, 0.3216, 0.4127], ["N", 0.4514, 0.0246, 0.8507], ["Er", 0.3208, 0.0202, 0.2955], ["O", 0.165, 0.0307, 0.8452], ["Er", 0.3569, 0.5453, 0.6128], ["O", 0.2616, 0.6718, 0.5731], ["O", 0.5714, 0.8258, 0.531], ["Er", 0.7004, 0.0016, 0.4874], ["Er", 0.5959, 0.6945, 0.3101], ["O", 0.7359, 0.7846, 0.8284], ["N", 0.1243, 0.3827, 0.624], ["Er", 0.911, 0.2184, 0.8145], ["O", 0.1674, 0.8074, 0.3278], ["O", 0.0215, 0.8279, 0.4308], ["O", 0.716, 0.4943, 0.8722], ["O", 0.2109, 0.5637, 0.7471], ["O", 0.4576, 0.7477, 0.6506], ["Er", 0.2414, 0.3774, 0.2886], ["Er", 0.2691, 0.6028, 0.8251], ["Er", 0.0888, 0.0183, 0.4859], ["O", 0.0366, 0.1113, 0.6736], ["Er", 0.3603, 0.2705, 0.3769], ["N", 0.7305, 0.6456, 0.4557], ["N", 0.4469, 0.3507, 0.8252], ["Er", 0.5195, 0.9116, 0.2467], ["O", 0.978, 0.7693, 0.8771], ["O", 0.9205, 0.2756, 0.7309], ["N", 0.2969, 0.9934, 0.4912], ["Er", 0.2221, 0.874, 0.4117], ["N", 0.7768, 0.0498, 0.6211], ["Er", 0.1147, 0.7018, 0.7428], ["O", 0.9865, 0.8579, 0.5417], ["O", 0.9976, 0.8479, 0.7471], ["O", 0.1869, 0.2194, 0.427], ["Er", 0.3694, 0.6326, 0.3877], ["O", 0.7026, 0.894, 0.2688], ["Er", 0.9121, 0.5525, 0.8483], ["Er", 0.8333, 0.0493, 0.708], ["Er", 0.15, 0.3524, 0.707], ["O", 0.4224, 0.9623, 0.5826], ["O", 0.9942, 0.8753, 0.2513], ["O", 0.195, 0.967, 0.6346], ["Er", 0.2388, 0.9067, 0.8709], ["Er", 0.0513, 0.5154, 0.4127], ["N", 0.5226, 0.9559, 0.4358], ["Er", 0.9571, 0.6888, 0.3022], ["Er", 0.784, 0.3655, 0.7377], ["O", 0.3178, 0.8671, 0.2352], ["N", 0.5529, 0.5841, 0.5806], ["N", 0.6689, 0.1707, 0.5131], ["N", 0.4389, 0.7681, 0.3129], ["O", 0.8969, 0.5771, 0.7677], ["N", 0.9983, 0.554, 0.2522], ["O", 0.624, 0.7884, 0.3833], ["Er", 0.7858, 0.6803, 0.722], ["N", 0.0191, 0.3494, 0.4683], ["N", 0.5732, 0.2302, 0.7588], ["O", 0.5286, 0.0554, 0.2973], ["O", 0.3074, 0.5468, 0.2345], ["O", 0.2949, 0.2094, 0.2981], ["Er", 0.9508, 0.9184, 0.821], ["Er", 0.3232, 0.1033, 0.5721], ["O", 0.7045, 0.0354, 0.7804], ["Er", 0.2289, 0.2338, 0.8214], ["Er", 0.4906, 0.0069, 0.7691], ["O", 0.4585, 0.7831, 0.7893], ["O", 0.423, 0.4921, 0.3421], ["O", 0.813, 0.34, 0.825], ["Er", 0.0163, 0.1704, 0.5979], ["O", 0.5889, 0.578, 0.7608], ["O", 0.8192, 0.1763, 0.3548], ["O", 0.373, 0.4787, 0.6894], ["Er", 0.1527, 0.0305, 0.7087], ["Er", 0.6136, 0.9773, 0.359], ["O", 0.8418, 0.0457, 0.8731], ["N", 0.1349, 0.3714, 0.8417], ["O", 0.9043, 0.5113, 0.3518], ["Er", 0.832, 0.8339, 0.4033], ["Er", 0.6226, 0.1217, 0.5945], ["O", 0.376, 0.5373, 0.4621], ["Er", 0.6293, 0.8883, 0.8426], ["Er", 0.9756, 0.1717, 0.4026], ["Er", 0.0644, 0.5344, 0.6026], ["N", 0.0944, 0.6797, 0.6596], ["Er", 0.2293, 0.6784, 0.2782], ["Er", 0.5796, 0.2634, 0.8428], ["O", 0.1538, 0.7015, 0.8352], ["O", 0.871, 0.497, 0.4517], ["O", 0.2347, 0.6971, 0.4372], ["Er", 0.5889, 0.5639, 0.8442], ["Er", 0.7288, 0.5028, 0.3968], ["O", 0.9524, 0.0068, 0.3502], ["O", 0.7694, 0.6683, 0.3357], ["N", 0.5367, 0.2585, 0.5996], ["Er", 0.4994, 0.1316, 0.4535], ["H", 0.0036, 0.5561, 0.2127], ["H", 0.0295, 0.8738, 0.2175], ["H", 0.0323, 0.2693, 0.2203], ["H", 0.2931, 0.5298, 0.1978], ["H", 0.9149, 0.7573, 0.9043], ["H", 0.8697, 0.0633, 0.9088], ["H", 0.4484, 0.64, 0.9116], ["H", 0.1393, 0.3683, 0.8817]]}, "definitions": "The barrier for holes is the channel's valence edge less the insulator's, and that for electrons is the insulator's conduction edge less the channel's. By our own rule, the glass's valence edge passes over one filled level for every 20 anions, which in oxides usually puts it 0.2 to 0.7 eV under the highest, and with nitrogen can put it further. Its conduction edge passes over up to as many empty levels that are spread over fewer than ten atoms.", "notes_on_the_results": {"why_null": "Most of this design's stacks have no gap, so charge can cross their interfaces and pin the line-up. The mean barriers are left null, as are those of each stack with no gap."}, "run_times": ["r²SCAN and HSE06 on the channel in our DFT code, 2 runs (3 to 12 atoms): 10 to 58 s each on 16 vCPUs (AMD EPYC).", "melt, quench and vibrations of the glass with PET-MAD, 6 runs (99 atoms): 1,935 to 2,659 s each on 4 vCPUs (AMD EPYC).", "r²SCAN relaxation of the glass in our DFT code, 6 runs (99 atoms): 198 to 2,080 s each on 16 vCPUs (AMD EPYC, Intel Xeon).", "levels of the glass in our DFT code, once with HSE06 and twice with dielectric-dependent PBE0, 6 runs (99 atoms): 238 to 650 s each on 16 vCPUs (AMD EPYC, Intel Xeon).", "melt and quench of the film with PET-MAD, 16 runs (129 atoms): 1,368 to 2,570 s each on 4 vCPUs (AMD EPYC, Intel Xeon).", "relaxation of the sheet on the film with PET-MAD and D3, 16 runs (165 atoms): 214 to 756 s each on 4 vCPUs (AMD EPYC).", "r²SCAN+rVV10 relaxation of the stack in our DFT code, 16 runs (165 atoms): 118 to 369 s each on 16 vCPUs (AMD EPYC, Intel Xeon)."]}